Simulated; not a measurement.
{"formula": "YCoAs2", "space_group": "P4/nmm", "property": "relaxed structure and formation energy", "method": {"name": "r²SCAN", "program": "dft", "known_error": "On magnetic metals in our tests, it missed measured formation enthalpies by 0.08 eV per atom and volumes by 2% on average. Its competing phases and elements may have used any of our builds. Put on one zero, their energies agreed within 0.13 meV per atom in nine of ten, but about one magnetic run in fifty ended in another state."}, "notes": ["A learned potential took the relaxation's first steps, and DFT finished it. No distortion of lower symmetry was looked for, except any that an order of spins or orbitals brings, so the crystal may be unstable against one.", "The hull is built from a list of measured and predicted phases of these elements, in the same method. Most of those were relaxed by a learned potential and then loosely by DFT, which in a few left the potential's cell as it was.", "In our tests the cohesive energies of 22 transition metals missed by 0.4 eV per atom on average, and a compound carries its elements' errors in proportion.", "The states at the Fermi level are averaged over about 0.1 eV.", "A label such as As1 counts that element's sites, in the structure's order.", "The formation energy is relative to hcp Y (ferromagnetic in r²SCAN, unlike the real metal; the moments lower that metal by about 40 meV per Y atom), ferromagnetic fcc Co (lower in r²SCAN than its usual form) and black As (not its usual form).", "Our list of phases has no other structure of this formula, so none was compared.", "r²SCAN puts the magnetic metals Cr, Fe and Co too low in energy beside many of their compounds, so one that has been made can seem unstable, most of all where that element is among its competing phases. In our tests, the formation energies of CoSb, Co₂P, Zr₂Co, HfCo₂, FeGe, FeSi and Cr₃Si lay about 0.1 to 0.2 eV per atom above measured ones, but those of Pt's alloys with Cr or Fe (CrPt₃, FePt, FePt₃ and Fe₃Pt) lay about as far below.", "r²SCAN can give a metal moments that are too large, or that the real one lacks, and can choose the wrong order."], "caution": "Some of these results are doubtful; see the notes after them.", "structure": {"origin_choice": 2, "cell": {"a": 3.935, "c": 9.383}, "sites": [["Y", "2c", 0.25, 0.25, 0.26], ["Co", "2a", 0.75, 0.25, 0], ["As", "2b", 0.75, 0.25, 0.5], ["As", "2c", 0.25, 0.25, 0.8671]], "relaxed_in": "r²SCAN", "before_relaxation": {"source": "a calculated one from the Alexandria database", "space_group": "P4/nmm", "origin_choice": 2, "cell": {"a": 3.924, "c": 9.529}, "sites": [["Y", "2c", 0.25, 0.25, 0.2608], ["Co", "2a", 0.75, 0.25, 0], ["As", "2b", 0.75, 0.25, 0.5], ["As", "2c", 0.25, 0.25, 0.863]]}}, "values": {"formation_energy_eV_per_atom": -0.882, "energy_above_hull_meV_per_atom": 130, "cohesive_energy_eV_per_atom": 4.53, "band_gap_eV": 0.0, "states_at_fermi_level_per_eV_per_atom": 0.53, "unenhanced_sommerfeld_coefficient_mJ_per_K2_per_mol_of_atoms": 1.25, "density_g_per_cm3": 6.8, "volume_Å3_per_atom": 18.16, "magnetic_order": "antiferromagnetic", "kind_of_order_is_decided_in_this_method": false, "net_moment_μB_per_formula_unit": 0.0, "dimensions_of_bonding": 3, "is_polar": false, "nearest_neighbours_Å": {"Co–As": 2.33, "As–As": 2.78, "Y–As": 2.99}, "neighbours": {"Y": "8 As (4 at 2.99 and 4 at 3.03 Å) and 4 Co at 3.13 Å [1 more As at 3.69 Å]", "Co": "4 As at 2.33 Å, 4 Co at 2.78 Å and 4 Y at 3.13 Å [CoAs₄ tetrahedron, angles 107 to 115°]", "As1": "4 As at 2.78 Å and 4 Y at 2.99 Å", "As2": "4 Co at 2.33 Å and 4 Y at 3.03 Å"}, "shortest_distances_of_other_pairs_Å": {"Y–Y": 3.94}, "lowest_mixture_of_other_formulas": [{"formula": "YAs", "space_group": "Fm-3m", "share_of_atoms": 0.5, "formation_energy_eV_per_atom": -1.816, "structure_is_from": "the Materials Project"}, {"formula": "CoAs2", "space_group": "P2_1/c", "share_of_atoms": 0.375, "formation_energy_eV_per_atom": -0.277, "structure_is_from": "the Materials Project"}, {"formula": "Co", "share_of_atoms": 0.125}], "energy_above_that_mixture_meV_per_atom": 130}, "notes_on_the_results": {"notes": ["Through its 8 As, Y shares faces with 4 Y, edges with 4 Y and 4 Co, and corners with 4 Y and 8 Co. Through its 4 As, Co shares edges with 4 Y and 4 Co, and corners with 8 Y and 4 Co (Co–As–Co 115°).", "The magnetic order is undecided, since the lowest states are too close to rank with confidence."]}, "run_times": {"relaxation_and_ground_state": ["The learned potential PET-OMat, first guess at the structure, which DFT may not use (8 atoms): 9 s on 4 vCPUs (AMD EPYC).", "r²SCAN single point, 10 runs (8 atoms): from 10 s (294 k-points, light settings) to 65 s (784 k-points, spin-polarised) on 4 vCPUs (Intel Xeon), summing to 4.4 min.", "r²SCAN single point, 13 runs (spin-polarised): from 17 s (16 atoms, 392 k-points) to 76 s (32 atoms, 96 k-points, light settings) on 16 vCPUs, summing to 7.4 min.", "r²SCAN relaxation, 4 runs (spin-polarised): from 21 s (8 atoms, 256 k-points, 5 steps) to 72 s (16 atoms, 128 k-points, 5 steps) on 16 vCPUs, summing to 3.1 min.", "r²SCAN single point with band energies (16 atoms, 392 k-points, bands at 111 k-points, spin-polarised): 59 s on 16 vCPUs (Intel Xeon).", "Together these used 3.4 vCPU-hours."]}}